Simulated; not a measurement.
{"formula": "MnPt3Sb8", "space_group": "R-3", "property": "magnetic ground state among collinear orders", "method": {"name": "r²SCAN", "program": "dft", "known_error": "On metals of V to Ni other than oxides and halides in our tests, it told rightly whether a magnet has a net moment or is an antiferromagnet in 82 of 96, made strong magnets' net moments 14% too large on average, and gave moments to 13 of 22 that have no magnetic order. Its competing phases and elements may have used any of our builds. Put on one zero, their energies agreed within 0.13 meV per atom in nine of ten, but about one magnetic run in fifty ended in another state."}, "notes": ["The moments are spins alone, and a site's is that within a sphere whose radius is about 0.4 of its atom's shortest bond.", "A label such as Sb2 counts that element's sites, in the structure's order.", "The values with spin–orbit coupling rest on a further run, with no atom moved and the spins started along c. All the others leave it out.", "Plain r²SCAN's moments in the antiferromagnetic metals that we tested were about right where the measured ones are large, but 1 to 2 μB too high where those are about 2 μB or less. Plain r²SCAN also gives moments, small or large, to many metals that have no magnetic order."], "caution": "Some of these results are doubtful; see the notes after them.", "values": {"magnetic_order": "antiferromagnetic", "kind_of_order_is_decided_in_this_method": true, "net_moment_μB_per_formula_unit": 0.0, "site_moments_μB": {"Mn": [3.51, -3.51], "Sb2": [0.06, -0.06]}, "with_spin_orbit": {"sizes_of_spin_moments_μB": {"Mn": 3.51}}, "without_it_on_the_same_k_points": {"sizes_of_spin_moments_μB": {"Mn": 3.51}}, "list_of_orders": [{"order": "the ground state's order (spins opposed in all of the Mn–Mn pairs at 6.53 Å)", "energy_meV_per_magnetic_atom": -13.9}, {"order": "parallel spins", "energy_meV_per_magnetic_atom": 0}, {"order": "spins opposed in 2/3 of the Mn–Mn pairs at 6.53 Å", "energy_meV_per_magnetic_atom": 5.2}, {"order": "spins opposed in 1/3 of the Mn–Mn pairs at 6.53 Å", "energy_meV_per_magnetic_atom": 5.9}]}, "structure": {"cell": {"a": 9.255, "c": 11.264}, "sites": [["Mn", "3a", 0, 0, 0], ["Pt", "9e", 0.5, 0, 0], ["Sb", "6c", 0, 0, 0.3747], ["Sb", "18f", -0.0004, 0.2522, 0.1248]], "relaxed_in": "r²SCAN", "starting_structure": "a calculated one, made by putting other elements into a structure from the Materials Project or the Crystallography Open Database and relaxing it with the learned potential PET-OMat"}, "ground_state": {"method": "r²SCAN", "program": "dft", "energy_above_hull_meV_per_atom": 31}, "notes_on_the_results": {"notes": ["By their coarse meshes of k-points, the list's energies can be several meV off.", "Spins are opposed in all of the Mn–Mn pairs at 6.53 Å and in none at 9.22 Å. The spins form alternating (001) layers, 3.8 Å apart. With its spins parallel, the net moment is 3.01 μB per formula unit, which counts the spin outside the spheres too.", "This is the lowest state found from four collinear starts. The list's distances and energies, per Mn, are from rougher runs with fewer k-points, on the structure relaxed from parallel spins. With the two compared states relaxed and with the full k-points, this state lies 17.7 meV per Mn below parallel spins."]}}